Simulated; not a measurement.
{"formula": "GaVF3", "space_group": "Pm-3m", "property": "relaxed structure and formation energy", "method": {"name": "r²SCAN+U (U = 1 eV on V)", "program": "dft", "known_error": "On oxides and halides with a U in our tests, it missed measured formation enthalpies by 0.03 eV per atom and volumes by 1% on average. Its competing phases and elements may have used any of our builds. Put on one zero, their energies agreed within 0.13 meV per atom in nine of ten, but about one magnetic run in fifty ended in another state."}, "notes": ["A learned potential took the relaxation's first steps, and DFT finished it. No distortion of lower symmetry was looked for, except any that an order of spins or orbitals brings, so the crystal may be unstable against one.", "The hull is built from a list of measured and predicted phases of these elements, in the same method. Most of those were relaxed by a learned potential and then loosely by DFT, which in a few left the potential's cell as it was.", "The energies of the metals with a U, and of O₂, F₂ and Cl₂, each have a shift that is fitted to measured formation enthalpies.", "In our tests on fluorides of Cr and Co, the method favoured the metal's higher valence by about 0.2 eV per metal atom, which bears on the energy above the hull.", "The formation energy is relative to α-Ga, V's fitted energy and F₂'s fitted energy.", "Our list of phases has no other structure of this formula, so none was compared.", "Its gap is called direct or indirect in the zone of the magnetic cell, which is twice as large as the crystal's primitive cell and folds its bands.", "In our tests on five chlorides and bromides, the gap in r²SCAN with a U was up to 1.5 eV too narrow. We have tested no fluoride, whose gap may be several eV too narrow.", "r²SCAN+U can choose the wrong magnetic order, or give one to a crystal that really has none."], "values": {"formation_energy_eV_per_atom": -2.383, "energy_above_hull_meV_per_atom": 194, "band_gap_eV": 0.87, "gap_is_direct": true, "least_direct_gap_eV": 0.87, "density_g_per_cm3": 4.19, "volume_Å3_per_atom": 14.08, "magnetic_order": "antiferromagnetic", "kind_of_order_is_decided_in_this_method": true, "net_moment_μB_per_formula_unit": 0.0, "dimensions_of_bonding": 3, "is_polar": false, "nearest_neighbours_Å": {"V–F": 2.06, "Ga–F": 2.92}, "neighbours": {"Ga": "12 F at 2.92 Å [GaF₁₂ cuboctahedron]", "V": "6 F at 2.06 Å [VF₆ octahedron]", "F": "2 V at 2.06 Å (180° apart) and 4 Ga at 2.92 Å"}, "shortest_distances_of_other_pairs_Å": {"Ga–V": 3.58}, "lowest_mixture_of_other_formulas": [{"formula": "VF2", "space_group": "P4_2/mnm", "share_of_atoms": 0.6, "formation_energy_eV_per_atom": -2.998, "structure_is_from": "the Materials Project"}, {"formula": "GaF3", "space_group": "R-3c", "share_of_atoms": 0.267, "formation_energy_eV_per_atom": -2.918, "structure_is_from": "the Materials Project"}, {"formula": "Ga", "share_of_atoms": 0.133}], "energy_above_that_mixture_meV_per_atom": 194}, "structure": {"cell": {"a": 4.129}, "sites": [["Ga", "1a", 0, 0, 0], ["V", "1b", 0.5, 0.5, 0.5], ["F", "3c", 0, 0.5, 0.5]], "relaxed_in": "r²SCAN+U (U = 1 eV on V)", "before_relaxation": {"source": "a calculated one from the Alexandria database", "space_group": "Pm-3m", "cell": {"a": 4.209}, "sites": [["Ga", "1a", 0, 0, 0], ["V", "1b", 0.5, 0.5, 0.5], ["F", "3c", 0, 0.5, 0.5]]}}, "notes_on_the_results": {"notes": ["Through its 12 F, Ga shares faces with 6 Ga and 8 V, and corners with 12 Ga. Through its 6 F, V shares faces with 8 Ga, and corners with 6 V (V–F–V 180°).", "Occupations of the d shells' natural orbitals, out of 1 for each spin, with U = 1 eV on V: V, majority 0.99 × 3, 0.11 × 2 and minority 0.10 × 2, 0.04 × 3."]}, "run_times": {"relaxation_and_ground_state": ["The learned potential PET-OMat, first guess at the structure, which DFT may not use (5 atoms): 8 s on 4 vCPUs (AMD EPYC).", "r²SCAN+U single point, 8 runs: from 5 s (5 atoms, 256 k-points, light settings) to 10 s (10 atoms, 128 k-points, spin-polarised, light settings) on 4 vCPUs (AMD EPYC), summing to 59 s.", "r²SCAN+U search for the lowest filling of the orbitals (5 atoms, 32 k-points, spin-polarised, light settings): 3 s on 4 vCPUs (AMD EPYC).", "r²SCAN+U relaxation, 2 runs (5 atoms, spin-polarised): 9 s (256 k-points, 5 steps) and 11 s (9×9×9 k-mesh, 2 steps) on 4 vCPUs (AMD EPYC).", "r²SCAN+U relaxation (10 atoms, 7×7×7 k-mesh, spin-polarised, 4 steps): 7 s on 16 vCPUs (AMD EPYC).", "r²SCAN+U single point with band energies, 3 runs (10 atoms, 7×7×7 k-mesh, spin-polarised): from 9 s (bands at 12 k-points) to 13 s (bands at 48 k-points) on 4 vCPUs (AMD EPYC), summing to 32 s.", "Together these used 10 vCPU-minutes."]}}